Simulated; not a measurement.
{"formula": "CsYCr2O8", "space_group": "P-3m1", "property": "effective masses", "method": {"name": "r²SCAN without spin–orbit coupling or phonons, as the bare bands' conductivity masses, averaged over each edge's carriers at 300 K", "program": "The DFT code and BoltzTraP2 26.3.1", "known_error": "We have no test on bands as narrow as its holes', whose masses depend strongly on the functional, and whose real carriers often hop as small polarons, while in our tests the electrons' masses of 12 semiconductors were 8% off HSE06's."}, "notes": ["A carrier's mass is the harmonic mean over directions.", "The distance to the next band is the least at one k-point, among the states within 0.1 eV of the edge.", "The remaining notes are on the crystal's structure and ground state.", "In a chromate or an alkali metal's vanadate, the gap in r²SCAN can be too wide, as four were by 15 to 23% in our tests."], "values": {"electron_mass_mₑ": 2.1, "electron_masses_by_direction_mₑ": {"in the ab plane": 1.6, "along c": 4.3}, "electron_density_of_states_mass_mₑ": 3.1, "effective_density_of_conduction_states_at_300_K_per_cm3": 1.4e+20, "conduction_bottom_at": "Γ", "distance_to_the_next_conduction_band_eV": 0.0, "hole_mass_mₑ": 3.7, "hole_masses_by_direction_mₑ": {"in the ab plane": 2.6, "along c": 24}, "hole_density_of_states_mass_mₑ": 5.5, "effective_density_of_valence_states_at_300_K_per_cm3": 3.3e+20, "valence_top_at": "Γ", "distance_to_the_next_valence_band_eV": 0.04}, "structure": {"cell": {"a": 5.756, "c": 8.248}, "sites": [["Cs", "1a", 0, 0, 0], ["Y", "1b", 0, 0, 0.5], ["Cr", "2d", "1/3", "2/3", 0.2674], ["O", "2d", "1/3", "2/3", 0.0738], ["O", "6i", 0.1767, 0.8233, 0.3326]], "relaxed_in": "r²SCAN", "starting_structure": "a calculated one from the Alexandria database"}, "ground_state": {"method": "r²SCAN", "program": "dft", "energy_above_hull_meV_per_atom": 0, "magnetic_order": "none"}, "notes_on_the_results": {"notes": ["Two bands meet at the conduction bottom, to within 5 meV."]}, "run_times": {"this_property": ["r²SCAN single point with band energies, 3 runs (12 atoms, 48 k-points): from 8 s (bands at 14 k-points) to 13 s (bands at 32 k-points) on 4 vCPUs (Intel Xeon), summing to 32 s.", "r²SCAN single point with band energies, 3 runs (12 atoms, 48 k-points): from 12 s (bands at 169 k-points) to 35 s (bands at 320 k-points) on 16 vCPUs (Intel Xeon), summing to 59 s.", "BoltzTraP2, band interpolation and Boltzmann transport (12 atoms, 10 bands, 195 irreducible k-points): 8 s on 4 vCPUs (AMD EPYC).", "Together these used 18 vCPU-minutes."]}}